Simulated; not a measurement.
{"formula": "Ca2Ru3O8", "space_group": "C2/m", "property": "electronic permittivity and Born charges", "method": {"name": "HSE06 perturbation theory, with the ions held, on the structure from r²SCAN, in its magnetic order and averaged over that order's domains", "program": "dft", "known_error": "In our tests of HSE06 on 15 magnetic insulators, beside four in which it gave no value or didn't finish, the electronic permittivity was typically 6% from the measured one, and no crystal's mean error was much over 10%, except in two compounds of Eu, whose values were 20 and 51% too high, but no tested crystal had a moment on a 4d or 5d metal."}, "notes": ["The indices and the reflectance, at normal incidence, hold well below the gap and above the vibrations, and the polarisability is by Clausius and Mossotti's relation. A single permittivity is a mean over directions, and the single index and the reflectance follow from the mean electronic permittivity. The principal indices are listed lowest first, and the birefringence is their spread.", "Tensors have x along a and y in the plane of a and b, and a Born tensor is that of the atom at its site's listed position, with a row for each direction of the field. An element's sites are numbered in the structure's order.", "The structure's stability wasn't tested in HSE06.", "The remaining notes are on the crystal's structure and ground state.", "r²SCAN can choose the wrong magnetic order, or give one to a crystal that really has none."], "caution": "Some of these results are doubtful; see the notes after them.", "values": {"electronic_permittivity": 5.39, "refractive_index": 2.32, "principal_refractive_indices": [1.892, 2.445, 2.574], "birefringence": 0.681, "reflectance_below_the_gap": 0.158, "electronic_polarisability_Å3_per_formula_unit": 23.6, "electronic_permittivity_tensor": [[3.81, 0, -0.7], [0, 6.62, 0], [-0.7, 0, 5.75]], "born_charges_e": [{"site": "Ca", "mean": 2.65, "tensor": [[3.32, 0, 0.34], [0, 2.17, 0], [0.52, 0, 2.45]]}, {"site": "Ru1", "mean": 4.16, "tensor": [[3.44, 0, -1.5], [0, 4.33, 0], [-2.96, 0, 4.72]]}, {"site": "Ru2", "mean": 4.25, "tensor": [[1.67, 0, -0.56], [0, 5.93, 0], [0.16, 0, 5.15]]}, {"site": "O1", "mean": -2.22, "tensor": [[-1.23, 0, 0.3], [0, -2.32, 0], [-0.2, 0, -3.1]]}, {"site": "O2", "mean": -2.12, "tensor": [[-1.75, 0, 0.48], [0, -3.43, 0], [0.3, 0, -1.17]]}, {"site": "O3", "mean": -2.32, "tensor": [[-1.86, -0.69, 0.09], [-0.83, -2.26, 0.83], [0.35, 0.61, -2.84]]}]}, "structure": {"cell": {"a": 11.111, "b": 6.291, "c": 5.067, "beta": 110.21}, "sites": [["Ca", "4i", 0.2776, 0, 0.8402], ["Ru", "2a", 0, 0, 0], ["Ru", "4h", 0, 0.258, 0.5], ["O", "4i", 0.0982, 0, 0.4168], ["O", "4i", 0.4013, 0, 0.5588], ["O", "8j", 0.1086, 0.2183, 0.9]], "relaxed_in": "r²SCAN", "starting_structure": "a calculated one from the Alexandria database"}, "ground_state": {"method": "r²SCAN", "program": "dft", "energy_above_hull_meV_per_atom": 35, "magnetic_order": "antiferromagnetic"}, "notes_on_the_results": {"notes": ["Where the gap without exact exchange is narrow or closed, as it is here, HSE06's electronic permittivity can be far off.", "The remaining notes are on the crystal's structure and ground state.", "Without a U, the gap in r²SCAN of a compound with moments on an open d shell can be several times too narrow.", "The ground state leaves out spin–orbit coupling, which is strong on Ru, and can change or remove the moments, and with them the order and any gap."]}, "run_times": {"this_property": ["HSE06 single point (26 atoms, 24 k-points, spin-polarised): 58 s on 16 vCPUs (AMD EPYC).", "HSE06 DFPT permittivity and Born charges with their ground state (26 atoms, 24 k-points, further k-points of its own for the field's response, spin-polarised): 9.7 min on 32 vCPUs (AMD EPYC).", "Together these used 5.4 vCPU-hours."]}}